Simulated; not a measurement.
{"formula": "Sr2SiTe2Se2", "space_group": "P2_1/m", "property": "spin–orbit splittings at the band edges", "method": {"name": "r²SCAN with spin–orbit coupling", "program": "dft", "known_error": "In our tests on 11 semiconductors with no atom heavier than tellurium, r²SCAN's split-off energies were typically 5% under the measured ones (in Carrier and Wei, arXiv:cond-mat/0403409), while its gaps are usually too narrow, and its spin splittings have had only one test against measurement (Sakano et al., arXiv:1205.3005)."}, "notes": ["The bands, and so the gap, were made self-consistent with spin–orbit coupling, with no atom moved.", "The crystal has an inversion, which with time reversal keeps every level twofold, so no band's spins are split.", "Coordinates of k are in the reciprocal axes of the conventional cell.", "The remaining notes are on the crystal's structure and ground state.", "The gap in r²SCAN+rVV10 is typically 20 to 30% too narrow, by our tests."], "values": {"r²SCAN_gap_without_the_coupling_eV": 1.34, "r²SCAN_gap_with_the_coupling_eV": 1.26, "valence_top_at": "Γ", "conduction_bottom_at": "zone-boundary point k = (0.5, 0, 0)", "valence_spin_splitting_meV": 0, "valence_spin_splitting_coefficient_α_eV_Å": 0, "conduction_spin_splitting_meV": 0, "conduction_spin_splitting_coefficient_α_eV_Å": 0}, "structure": {"cell": {"a": 7.269, "b": 7.02, "c": 8.689, "beta": 107.37}, "sites": [["Sr", "2e", 0.2194, 0.25, 0.0527], ["Sr", "2e", 0.2267, 0.25, 0.5581], ["Si", "2e", 0.7797, 0.25, 0.6942], ["Te", "2e", 0.6016, 0.25, 0.9002], ["Te", "2e", 0.6013, 0.25, 0.4008], ["Se", "4f", 0.0119, 0.4998, 0.2525]], "relaxed_in": "r²SCAN+rVV10", "starting_structure": "a calculated one, made by putting other elements into a structure from the Materials Project or the Crystallography Open Database and relaxing it with the learned potential PET-OMat"}, "ground_state": {"method": "r²SCAN+rVV10", "program": "dft", "energy_above_hull_meV_per_atom": 0, "magnetic_order": "none"}, "notes_on_the_results": {"notes": ["Without the coupling, neither edge is a threefold level that lies clear of the other bands, so no split-off energy is given."]}, "run_times": {"this_property": ["r²SCAN single point, 2 runs (14 atoms): 10 s (24 k-points) and 15 s (96 k-points) on 4 vCPUs.", "r²SCAN single point with band energies, 4 runs (14 atoms, 24 k-points): from 19 s (bands at 10 k-points) to 53 s (bands at 20 k-points) on 4 vCPUs, summing to 2.1 min.", "r²SCAN+SOC single point with band energies (14 atoms, 24 k-points, with a search for the band edges over many further k-points): 31 s on 16 vCPUs (AMD EPYC).", "Together these used 18 vCPU-minutes."]}}